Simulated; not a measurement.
{"formula": "Pd2AgAl8", "space_group": "C2/m", "property": "orbital make-up of the electronic states", "method": {"name": "r²SCAN, with Löwdin's projections of the states", "program": "our DFT code", "known_error": "In our tests on 61 crystals, our DFT code and VASP agreed within 0.05 eV on a centre and 1 point on a share nine times in ten, but another choice of orbitals often changes a share by 10 to 60% of itself, and typically moves a centre by 0.1 eV, or by 0.3 for an early metal's d and 0.7 for a metal's p."}, "notes": ["Our DFT code projects the states on free atoms' orbitals, made orthogonal by Löwdin's method, and our own script averages over energy, so counts and shares are approximate.", "A shell's centre is the mean energy of the middle 80% of its filled states, over all its element's atoms, and its marks are the means around their 10% and 90% points. Its count includes its share of the bonds, so a formally empty shell has one too.", "Energies are from the Fermi level, and states are counted down to −12 eV, or −17 for Al 3p. A shell may have gaps between its marks, so its centre is a mean and needn't be a level. Weight in a distant band can pull a mark far out, and the centre too.", "Densities of states are of both spins, and are converged to about 5%, except beside narrow peaks and in dips. Those at the Fermi level are averaged over about 0.1 eV, so beside a steep edge they take in its tail.", "The rest of the states lies in shells that aren't named, such as most elements' outer s, or in no orbital, as between the atoms. Most metals' empty p shells aren't projected on, so their neighbours' counts and shares take in part of that weight."], "values": {"filled_shells": {"Pd 4d": {"electrons_per_atom": 9.3, "centre_eV": -4.62, "lower_mark_eV": -6.0, "upper_mark_eV": -3.0}, "Ag 4d": {"electrons_per_atom": 9.7, "centre_eV": -6.21, "lower_mark_eV": -7.2, "upper_mark_eV": -4.7}, "Al 3p": {"electrons_per_atom": 2.2, "centre_eV": -4.27, "lower_mark_eV": -8.5, "upper_mark_eV": -1.0}}, "states_at_the_fermi_level_per_eV_per_atom": 0.2, "mean_states_per_eV_per_atom_in_ranges_from_the_fermi_level": {"−1.5 to 0 eV": 0.29, "−0.3 to 0 eV": 0.2, "0 to 0.3 eV": 0.2, "0 to 1.5 eV": 0.29}, "shares_at_the_fermi_level_percent": {"Al 3p": 57, "Pd 4d": 9, "Ag 4d": 3, "the rest": 31}, "states_at_the_fermi_level_per_eV_per_atom_of_its_element": {"Pd 4d": 0.096, "Ag 4d": 0.061, "Al 3p": 0.16}}, "structure": {"cell": {"a": 7.009, "b": 14.138, "c": 4.82, "beta": 132.55}, "sites": [["Pd", "4g", 0, 0.3401, 0], ["Ag", "2a", 0, 0, 0], ["Al", "4h", 0, 0.102, 0.5], ["Al", "4i", 0.4499, 0, 0.7004], ["Al", "8j", 0.2475, 0.3181, 0.7516]], "relaxed_in": "r²SCAN", "starting_structure": "a calculated one from the Alexandria database"}, "ground_state": {"method": "r²SCAN", "program": "our DFT code", "energy_above_hull_meV_per_atom": 54, "magnetic_order": "none"}, "notes_on_the_results": {"notes": ["Within 1.5 eV of the Fermi level the density of states, per eV and atom and averaged over about 0.1 eV, is highest (0.42) at the lower end of that range. Within 1.5 eV of the Fermi level it is lowest (0.19) at +0.30 eV."]}, "run_times": {"this_property": ["Our DFT code, r²SCAN single point with density of states (11 atoms, 8×8×8 k-mesh, 15×15×15 k-mesh for the density of states): 55 s on 16 vCPUs (AMD EPYC)."]}}